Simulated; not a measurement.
{"material": "Pa-3 CuS₂(100) on Fm-3m Au(100)", "family": "joints between two conductors", "design": {"substrate": "Au", "film": "CuS2", "fit": 1}, "method": "One abrupt interface between two stoichiometric slabs in vacuum, at 0 K, with the film strained to the substrate. Indices are on the axes of each space group's standard setting. Each crystal was relaxed beforehand in r²SCAN+rVV10 in VASP. The learned potential PET-MAD ranked its faces and endings, and with D3 chose the arrangement, and but for magnetic metals and some other magnets set the film's thinning and inner displacements and each slab's far face, which DFT holds as they are. r²SCAN+rVV10 in our DFT code (PAW, 480 eV, dipole correction) relaxed up to 6 Å on each side of the interface, and the same atoms of each slab alone, for up to three pairs of endings. The values are those of the pair with the highest work of separation less the cost of its two cuts, which is the potential's less what the bare slabs gain in DFT.", "check_against_measurements": {"summary": "The works were compared with published values for 30 pairs. The 6 pairs of solid elements, whose values rest on estimated surface energies, were 0.27 J/m² off (root mean square), but the 24 of a metal on a carbide, nitride or boride, mostly measured as liquid drops and then raised by 28% (the median by which the solid metals' calculated surface energies exceed their liquids' measured surface tensions), were 1.3 J/m² too high on average, and their differences hardly beat predicting none (1.15 against 1.26 J/m²). The work functions of 41 faces, nearly all of elements, were 0.31 eV off, and 0.11 eV too low on average. Works between other compounds, and the distance, are unchecked. About a fifth of the library was added after this comparison: most of its magnets, ordered alloys and semimetals, every crystal of over 24 atoms, and those with Pr, Nd or a noble gas.", "properties": {"work of separation": {"bar": "missed, with an error in a change of 1.18 J/m², against a bar of 0.45 and 1.44 for predicting no change", "least_change_taken_as_resolved": "1.45 J/m²"}, "contact potential": {"bar": "missed, with an error in a change of 0.41 eV, against a bar of 0.30 and 0.82 for predicting no change", "least_change_taken_as_resolved": "0.45 eV"}}}, "warnings": ["Nothing tests how far the two crystals would react in time, or whether this interface could be grown. Other faces, endings or oxygen contents can give very different values."], "substrate": {"formula": "Au", "space_group": "Fm-3m", "lattice_lengths_A": [4.112, 4.112, 4.112], "face": "(100)", "cells_in_the_ending": 1, "outer_planes_before_relaxing": "Au, Au at 2.1 Å", "bare_work_function_eV": 5.14}, "film": {"formula": "CuS2", "space_group": "Pa-3", "lattice_lengths_A": [5.761, 5.761, 5.761], "face": "(100)", "cells_in_the_ending": 1, "outer_planes_before_relaxing": "S₂, Cu₂ at 0.6 Å, S₂ at 1.2 Å, S₂ at 2.9 Å", "on_the_relaxed_bare_face": "each element's outermost atom lies at a depth of 0.0 Å for S and 0.7 Å for Cu", "note": "The lattice lengths are the unstrained crystal's, and the bare levels the strained film's.", "bare_work_function_eV": 5.33}, "fit": "1 cell of CuS₂(100) on 4 of Au(100), with [001] along [011], in 33.8 Å² and 48 atoms; the film is strained by +0.9% and +0.9% in the plane and −0.7% along its normal", "values": {"work_of_separation_J_per_m2": 1.2, "shortest_distance_across_A": 2.41, "contact_potential_eV": 0.19}, "standard_errors": {}, "definitions": {"work_of_separation_J_per_m2": "The energy to part the interface into two relaxed slabs, with the film still strained.", "shortest_distance_across_A": "The shortest distance between an atom of the substrate and one of the film.", "contact_potential_eV": "The film's work function less the substrate's, on the bare faces that join."}, "search": ["the learned potential PET-MAD, with D3's dispersion, relaxed 32 placings, and has a work of separation of 1.29 J/m² for this one", "CuS₂ ends, before relaxing and in one cell of its face, in S₂, Cu₂ at 0.6 Å, S₂ at 1.2 Å, S₂ at 2.9 Å"], "other_endings": [], "bonding": "shortest distance across 2.41 Å (S–Au, the film's atom first); contacts within 1.17 times their covalent radii and 0.7 Å of both atoms' shortest: S–Au 5.9 per nm² at 2.41 Å, Cu–Au 5.9 per nm² at 2.83 Å", "structure": {"cell_A": [[5.815, 0.0, 0.0], [0.0, 5.815, 0.0], [0.0, 0.0, 35.84]], "symbols": "Au Au Au Au Au Au Au Au Au Au Au Au Au Au Au Au Au Au Au Au Au Au Au Au S S Cu Cu S S S S Cu Cu S S S S Cu Cu S S S S Cu Cu S S", "substrate_atoms": 24, "positions_from_the_learned_potential_A": [[1.46, 1.45, 6.81], [0.0, 5.81, 8.84], [1.46, 1.46, 10.91], [0.01, 0.0, 12.98], [1.45, 1.46, 15.03], [5.77, 5.79, 17.06], [1.46, 4.35, 6.81], [0.0, 2.9, 8.84], [1.46, 4.36, 10.91], [0.0, 2.91, 12.97], [1.45, 4.36, 15.04], [5.8, 2.95, 17.11], [4.36, 1.45, 6.81], [2.91, 5.81, 8.84], [4.37, 1.46, 10.91], [2.91, 0.0, 12.97], [4.36, 1.46, 15.03], [2.89, 5.77, 17.11], [4.36, 4.35, 6.81], [2.91, 2.9, 8.84], [4.37, 4.36, 10.91], [2.92, 2.92, 12.98], [4.36, 4.37, 15.04], [2.86, 2.94, 17.06], [3.37, 5.19, 29.03], [0.46, 3.53, 29.03], [2.7, 3.02, 28.24], [5.61, 5.69, 28.24], [2.12, 0.59, 27.98], [5.03, 2.31, 27.97], [4.92, 5.2, 26.08], [2.02, 3.51, 26.08], [5.53, 2.88, 25.58], [2.62, 0.02, 25.58], [0.31, 0.58, 24.96], [3.22, 2.32, 24.97], [3.22, 5.23, 23.29], [0.31, 3.49, 23.29], [2.63, 2.93, 22.68], [5.53, 5.79, 22.68], [2.04, 0.6, 22.15], [4.94, 2.3, 22.15], [4.96, 5.2, 20.38], [2.05, 3.51, 20.38], [5.57, 2.89, 19.95], [2.67, 0.01, 19.95], [0.4, 0.62, 19.32], [3.31, 2.28, 19.32]], "relaxed_positions_A": [[1.46, 1.45, 6.81], [0.0, 5.81, 8.84], [1.46, 1.46, 10.91], [0.01, -0.0, 12.96], [1.45, 1.45, 15.0], [5.77, 5.78, 17.0], [1.46, 4.35, 6.81], [0.0, 2.9, 8.84], [1.46, 4.36, 10.91], [0.01, 2.91, 12.95], [1.47, 4.36, 15.0], [5.81, 2.94, 17.07], [4.36, 1.45, 6.81], [2.91, 5.81, 8.84], [4.37, 1.46, 10.91], [2.91, 0.01, 12.95], [4.36, 1.46, 15.0], [2.9, 5.79, 17.07], [4.36, 4.35, 6.81], [2.91, 2.9, 8.84], [4.37, 4.36, 10.91], [2.92, 2.92, 12.96], [4.37, 4.37, 15.0], [2.87, 2.95, 17.0], [3.35, 5.19, 28.99], [0.44, 3.53, 28.99], [2.68, 3.02, 28.2], [5.59, 5.69, 28.2], [2.1, 0.59, 27.93], [5.01, 2.31, 27.93], [4.9, 5.2, 26.03], [1.99, 3.51, 26.04], [5.51, 2.88, 25.54], [2.6, 0.02, 25.54], [0.29, 0.58, 24.92], [3.2, 2.32, 24.92], [3.2, 5.23, 23.26], [0.3, 3.49, 23.26], [2.62, 2.92, 22.65], [5.52, 5.79, 22.65], [2.03, 0.6, 22.11], [4.94, 2.3, 22.11], [4.96, 5.2, 20.34], [2.05, 3.52, 20.34], [5.56, 2.88, 19.89], [2.65, 0.02, 19.89], [0.4, 0.63, 19.28], [3.31, 2.28, 19.28]], "largest_force_eV_per_A": 0.008}, "run_times": ["structure search with the learned potential PET-MAD and D3 (48 atoms): 131 s on 16 vCPUs (AMD EPYC).", "r²SCAN+rVV10 relaxation of a slab in our DFT code, 3 runs (24 to 48 atoms): 39 to 127 s each on 16 vCPUs (AMD EPYC, Intel Xeon).", "r²SCAN+rVV10 single point of a slab in our DFT code, 3 runs (24 to 48 atoms): 19 to 92 s each on 16 vCPUs (AMD EPYC, Intel Xeon)."]}